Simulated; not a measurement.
{"formula": "Lu5Si3", "space_group": "P6_3/mcm", "property": "relaxed structure and ground state", "method": {"name": "r²SCAN+D4", "program": "dft", "in_general": "The crystal is relaxed with density functional theory in a plane-wave PAW code, using r²SCAN+D4, with spin. That is r²SCAN, a meta-GGA functional, with the D4 correction for dispersion forces. DFT starts from a learned potential's guess (PET-MAD or PET-OMat) where that lies near the starting structure, and from the starting structure too where the guess goes far. A few collinear magnetic orders are tried wherever a moment survives, and the relaxation keeps the starting symmetry unless such an order lowers it. All this is at 0 K, for perfectly ordered crystals, without zero-point energy, spin–orbit coupling or a Hubbard U. D4 adds an attraction between pairs of atoms, whose strength goes by their elements, their numbers of neighbours and their estimated charges, and a term for triples. For many elements the pairs' strength can change abruptly with the number of neighbours, which put steps of up to 40 meV per atom in the energies of their measured crystals as we scaled the cells. Such steps turned up with Be, Na, Mg, K, Ca, Cr, Mn, Fe, Co, Ni, Rb, Sr, Tc, Ru, Pd, In, Sn, Cs, Ba, Eu, Re, Os, Tl and Pb, though seldom with some of them. Smaller ones, of up to about 7 meV per atom, also turned up with some of the other elements, most often Mo and W."}, "values": {"volume_Å3_per_atom": 22.07, "density_g_per_cm3": 9.02, "formation_energy_eV_per_atom": -0.774, "band_gap_eV": 0.0, "magnetic_order": "none"}, "structure": {"cell": {"a": 8.169, "c": 6.11}, "sites": [["Lu", "4d", "1/3", "2/3", 0], ["Lu", "6g", 0.2418, 0, 0.25], ["Si", "6g", 0.6056, 0, 0.25]], "relaxed_in": "r²SCAN+D4", "starting_structure": "a measured one from the Crystallography Open Database", "before_relaxation": {"space_group": "P6_3/mcm", "cell": {"a": 8.2, "c": 6.142}, "sites": [["Lu", "4d", "1/3", "2/3", 0], ["Lu", "6g", 0.2412, 0, 0.25], ["Si", "6g", 0.6045, 0, 0.25]]}}, "measured": ["Measured at an unlisted temperature: a = 8.200 Å and c = 6.142 Å (Zeitschrift für Naturforschung B 59, 969, 2004; COD 7222809). The relaxed volume is 1.3% smaller. In the measured cell, the relaxed fractional coordinates put every atom within 0.01 Å of its measured place."], "notes_on_the_results": {"notes": ["Relaxed Lu₅Si₃: space group P6_3/mcm, 16 atoms in the primitive cell, 22.07 Å³ per atom, 9.02 g/cm³", "Neighbours: Lu1 has 6 Si at 2.94 Å and 8 Lu (2 at 3.06 and 6 at 3.51 Å). Lu2 has 5 Si (2 at 2.81, 1 at 2.97 and 2 at 3.30 Å) and 10 Lu (2 at 3.42, 4 at 3.51 and 4 at 3.64 Å). Si has 9 Lu at 2.81 to 3.30 Å. The shortest Si–Si distance is 3.51 Å.", "Formation energy: −0.774 eV per atom, from hcp Lu (space group P6_3/mmc, ferromagnetic in r²SCAN+D4, unlike the real metal; the moments lower it by about 25 meV per atom) and Si (space group Fd-3m).", "Magnetism: no moments. No lower state came from starting with parallel or opposed spins.", "Band gap (r²SCAN+D4): none, so it is a metal. The density of states at the Fermi level, averaged over about 0.1 eV, is 0.45 per eV per atom."]}, "run_times": {"this_calculation": ["The learned potential PET-MAD, first guess at the structure, which DFT may not use (16 atoms): 11 s on 4 vCPUs (AMD EPYC).", "r²SCAN+D4 single point, 8 runs (16 atoms): from 19 s (150 k-points, light settings) to 52 s (150 k-points, spin-polarised, light settings) on 4 vCPUs (Intel Xeon), summing to 5.0 min.", "r²SCAN+D4 single point, 4 runs (spin-polarised, light settings): from 17 s (16 atoms, 150 k-points) to 1.7 min (32 atoms, 108 k-points) on 16 vCPUs, summing to 3.1 min.", "r²SCAN+D4 relaxation (16 atoms, 150 k-points, 4 steps): 9 s on 16 vCPUs (AMD EPYC).", "r²SCAN+D4 single point with band energies (16 atoms, 175 k-points, bands at 78 k-points): 21 s on 16 vCPUs (Intel Xeon).", "Together these used 79 vCPU-minutes."]}}